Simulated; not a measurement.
{"formula": "AgSiF5", "space_group": "C2/c", "property": "band gap under pressure", "method": {"name": "r²SCAN, from cells of slightly less and more volume with the shape and atoms relaxed, at 0 K", "program": "dft", "known_error": "In our tests of r²SCAN on nine mostly stiff crystals without moments, the gap's dE/d ln V was on average 1.0 eV from the measured one and its dE/dP 7 meV per GPa, though a soft crystal's error per GPa can be many times that."}, "notes": ["The remaining notes are on the crystal's structure and ground state.", "r²SCAN puts Cu's and Ag's filled d levels too high, so such a compound's gap is typically 1 to 2 eV too narrow, and can close."], "caution": "Some of these results are doubtful; see the notes after them.", "values": {"gap_slope_with_pressure_meV_per_GPa": 11.2, "gap_slope_with_log_volume_eV": -0.3, "least_direct_gap_slope_with_log_volume_eV": -0.53, "hydrostatic_bulk_modulus_GPa": 27.1}, "structure": {"cell": {"a": 8.419, "b": 6.61, "c": 7.034, "beta": 112.15}, "sites": [["Ag", "4e", 0, 0.4816, 0.25], ["Si", "4a", 0, 0, 0], ["F", "4e", 0, 0.053, 0.25], ["F", "8f", 0.0684, 0.2349, -0.0064], ["F", "8f", 0.1998, 0.0803, 0.6046]], "relaxed_in": "r²SCAN", "starting_structure": "a calculated one from the Alexandria database"}, "ground_state": {"method": "r²SCAN", "program": "dft", "energy_above_hull_meV_per_atom": 40, "band_gap_eV": 3.49, "magnetic_order": "none"}, "notes_on_the_results": {"notes": ["With 2% less and more volume (steps of 0.02 in ln V), and the shape and atoms relaxed, the pressure changes by +0.59 and −0.49 GPa, which is a bulk modulus of 27.1 GPa. Each 1% of volume changes a by 0.29%, b by 0.42% and c by 0.21%, and the angles too.", "The r²SCAN gap changes by +7 meV when squeezed and by −5 meV when stretched, so dE/d ln V is −0.30 eV and dE/dP is 11.2 meV per GPa.", "The least direct gap changes by +12 meV when squeezed and by −10 meV when stretched, so its dE/d ln V is −0.53 eV and its dE/dP is 19.6 meV per GPa.", "A small strain leads to a lower energy, so the structure may be unstable, and these results are for it with its symmetry kept.", "A slope of under 1 eV in the volume is within the method's error, so even its sign is unsure."]}, "run_times": {"this_property": ["r²SCAN relaxation in a fixed cell, 9 runs (14 atoms, 245 k-points): from 13 s (3 steps) to 20 s (5 steps) on 16 vCPUs (AMD EPYC), summing to 2.3 min.", "r²SCAN single point with band energies, 3 runs (14 atoms, bands at 44 k-points): from 10 s (48 k-points) to 11 s (60 k-points) on 4 vCPUs (AMD EPYC), summing to 32 s.", "Together these used 39 vCPU-minutes."]}}